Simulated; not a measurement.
{"material": "amorphous Si₉₂Ca₈ oxynitride with 64% N", "family": "silicate glasses and oxynitrides", "design": {"base": "Si", "second": "Ca", "second_percent": 8, "third": null, "third_percent": 0, "fourth": null, "fourth_percent": 0, "nitrogen": 64}, "nominal_atomic_percent": {"Ca": 3.26, "N": 37.93, "O": 21.33, "Si": 37.48}, "method": "One cell of this glass, which learned potentials quenched from the melt and DFT then relaxed. One cell's values scatter about the glass's. Springs kept the hot anions from pairing. So fast a quench leaves more disorder than a real glass has, and the composition may really crystallise or unmix. VASP then calculated the cells in r²SCAN+rVV10 at one k-point, without spin. A cell counts as relaxed if no force is over 0.15 eV/Å. A learned potential proposes how the ions follow a strain or a field, and directions in which it slides are pinned. That can leave one cell's modulus a fifth too high. The moduli are Voigt's averages, an upper bound. Neighbours are counted within 1.32 times the cation's usual distance to its three nearest anions, and their means are over the cations. The mean bond length averages each kind of bond's median. The formation energy is from the elements' crystals and molecules, whose runs had their own cutoff and k-meshes, with no correction. The electrons' responses are plain r²SCAN's. The spectrum is of independent electrons on a finer mesh, with the empty bands raised by HSE06's shift. Tauc's line is fitted where α is 30,000 to 200,000 per cm, and no gap is given where it ends well below the cells' lowest transitions. The index is at 633 nm, from ε∞ in a finite field, with that spectrum's dispersion.", "check_against_measurements": {"summary": "Against measurements on dense films and bulk glasses of oxides and oxynitrides, this method's mean error, and its root-mean-square error in a change, were: density 1% low and 5% (45 cases); Young's modulus 18% low and 21% (29 cases); index 1% high and 3% (34 cases); dielectric constant κ 3% low and 37% (76 cases); Tauc gap 13% low and 23% (31 cases, and 1 with no value). Over amorphous materials of all sorts, they were 1% high and 2% for 50 bond lengths, and 1% high and 13% for 53 coordination numbers. No formation energy or thermal conductivity was compared.", "properties": {"density": {"bar": "met", "least_change_taken_as_resolved": "12%"}, "Young's modulus": {"bar": "missed, with an error in a change of 21% (23% among films), against a bar of 11% and 64% for predicting no change", "least_change_taken_as_resolved": "26%"}, "refractive index": {"bar": "missed, with an error in a change of 4.1% among films, against a bar of 3.5% and 19% for predicting no change", "least_change_taken_as_resolved": "7%"}, "dielectric constant κ": {"bar": "missed, with an error in a change of 37% (45% among films), against a bar of 15% and 90% for predicting no change", "least_change_taken_as_resolved": "45%"}, "Tauc gap": {"bar": "missed, with an error in a change of 23%, against a bar of 9% and 39% for predicting no change", "least_change_taken_as_resolved": "26%"}, "mean bond length": {"bar": "missed, with an error in a change of 2.7% among films, against a bar of 2% and 22% for predicting no change", "least_change_taken_as_resolved": "4%"}, "mean coordination number": {"bar": "missed, with an error in a change of 13% (15% among films), against a bar of 10% and 69% for predicting no change", "least_change_taken_as_resolved": "17%"}}}, "atoms_in_the_cell": {"Ca": 3, "N": 38, "O": 20, "Si": 37}, "density_g_per_cm3": 2.811, "youngs_modulus_gpa": 162.634, "mean_coordination": 4.15, "mean_bond_length_angstrom": 1.793, "formation_energy_ev_per_atom": -1.682, "static_dielectric_constant": 7.722, "refractive_index": 1.853, "tauc_gap_ev": 4.833, "bulk_modulus_gpa": 113.259, "shear_modulus_gpa": 64.503, "electronic_dielectric_constant": 3.347, "hse06_gap_between_levels_at_gamma_ev": 3.909, "failures": [], "structure_from_the_learned_potential": {"cubic_cell_side_angstrom": 10.596, "positions_angstrom": {"Ca": [[4.942, 8.191, 10.215], [8.342, 2.683, 7.563], [2.395, 4.653, 9.606]], "N": [[1.657, 0.74, 8.735], [6.085, 8.465, 8.255], [7.32, 0.045, 3.15], [0.954, 3.821, 4.875], [8.58, 8.031, 3.966], [3.536, 7.92, 1.696], [10.236, 0.171, 10.46], [0.579, 1.197, 3.711], [5.132, 10.171, 1.514], [7.52, 5.759, 7.661], [4.235, 1.299, 10.167], [0.872, 7.89, 0.295], [10.303, 6.323, 2.311], [4.31, 6.921, 7.005], [8.74, 5.282, 4.857], [8.863, 8.751, 1.325], [6.867, 6.212, 10.524], [5.044, 5.655, 1.57], [9.578, 7.289, 6.388], [2.366, 5.194, 6.231], [2.83, 9.93, 0.093], [2.607, 10.54, 4.556], [7.72, 5.467, 2.649], [1.648, 6.501, 8.483], [8.41, 1.425, 5.541], [6.754, 3.004, 4.102], [3.763, 1.196, 7.576], [1.322, 3.593, 2.356], [10.568, 9.88, 5.719], [10.011, 4.447, 7.229], [6.427, 7.98, 2.209], [8.007, 9.525, 6.53], [3.759, 3.506, 4.079], [0.271, 8.923, 8.293], [2.498, 5.846, 3.39], [9.506, 6.806, 9.842], [5.457, 0.855, 5.125], [2.967, 1.292, 2.17]], "O": [[4.695, 9.008, 3.943], [6.731, 7.362, 5.711], [4.249, 5.921, 9.604], [3.608, 9.183, 8.574], [6.457, 0.69, 7.811], [9.67, 0.762, 7.786], [1.789, 7.883, 6.214], [2.193, 5.697, 1.016], [9.317, 3.22, 3.204], [1.774, 3.327, 7.824], [5.562, 5.119, 5.429], [7.582, 0.483, 0.546], [1.254, 1.609, 6.24], [5.902, 2.092, 1.566], [4.422, 9.545, 6.306], [1.429, 9.546, 2.327], [8.094, 9.549, 9.289], [5.523, 2.946, 6.541], [5.716, 3.734, 10.062], [3.742, 3.456, 1.083]], "Si": [[3.009, 2.978, 2.491], [2.178, 1.768, 7.538], [5.889, 6.267, 6.547], [1.876, 0.332, 3.023], [4.906, 8.737, 2.405], [3.756, 0.415, 0.941], [9.074, 5.643, 6.536], [7.967, 6.396, 9.234], [2.073, 8.796, 1.04], [6.613, 6.337, 1.748], [8.794, 10.072, 0.094], [0.139, 10.579, 8.918], [4.63, 8.525, 7.472], [7.855, 8.961, 2.732], [0.54, 7.508, 9.227], [8.191, 8.088, 5.667], [4.958, 2.599, 0.329], [8.96, 6.38, 3.512], [4.242, 10.22, 4.893], [5.398, 5.293, 10.465], [0.951, 4.192, 6.592], [9.172, 0.15, 6.303], [9.947, 7.441, 0.918], [0.307, 8.442, 6.644], [5.264, 1.337, 6.824], [8.035, 4.097, 3.74], [5.337, 3.552, 4.968], [1.101, 0.425, 5.191], [6.519, 0.587, 1.72], [2.498, 4.648, 4.633], [7.133, 9.716, 8.002], [0.279, 2.88, 3.596], [3.464, 6.237, 1.991], [1.186, 5.361, 2.31], [2.547, 6.652, 7.046], [3.225, 0.161, 9.09], [7.093, 1.244, 4.501]]}}, "structure_relaxed_by_dft": {"cubic_cell_side_angstrom": 10.592, "positions_angstrom": {"Ca": [[4.958, 8.243, 10.24], [8.296, 2.724, 7.513], [2.394, 4.673, 9.612]], "N": [[1.652, 0.722, 8.729], [6.072, 8.49, 8.252], [7.345, 0.059, 3.129], [0.938, 3.828, 4.878], [8.579, 8.035, 3.957], [3.543, 7.926, 1.718], [10.211, 0.168, 10.46], [0.581, 1.205, 3.721], [5.099, 10.199, 1.596], [7.504, 5.76, 7.644], [4.253, 1.283, 10.173], [0.887, 7.874, 0.292], [10.309, 6.32, 2.319], [4.314, 6.918, 7.008], [8.724, 5.284, 4.851], [8.868, 8.716, 1.309], [6.867, 6.201, 10.513], [5.049, 5.657, 1.578], [9.573, 7.295, 6.369], [2.374, 5.168, 6.246], [2.841, 9.922, 0.112], [2.617, 10.515, 4.514], [7.723, 5.48, 2.642], [1.633, 6.477, 8.467], [8.417, 1.438, 5.53], [6.748, 3.003, 4.09], [3.782, 1.224, 7.617], [1.319, 3.598, 2.363], [10.579, 9.883, 5.725], [9.989, 4.453, 7.235], [6.432, 7.994, 2.176], [8.004, 9.538, 6.509], [3.76, 3.502, 4.07], [0.281, 8.913, 8.292], [2.502, 5.837, 3.402], [9.518, 6.781, 9.84], [5.471, 0.816, 5.141], [2.929, 1.307, 2.156]], "O": [[4.744, 8.955, 3.991], [6.729, 7.368, 5.711], [4.225, 5.996, 9.63], [3.602, 9.173, 8.604], [6.478, 0.7, 7.819], [9.663, 0.777, 7.784], [1.782, 7.856, 6.202], [2.2, 5.703, 1.024], [9.312, 3.231, 3.199], [1.736, 3.327, 7.853], [5.563, 5.121, 5.426], [7.511, 0.37, 0.498], [1.326, 1.605, 6.222], [5.941, 2.112, 1.517], [4.315, 9.551, 6.335], [1.403, 9.539, 2.316], [8.145, 9.483, 9.244], [5.562, 2.936, 6.523], [5.66, 3.764, 10.009], [3.738, 3.459, 1.079]], "Si": [[2.996, 2.982, 2.487], [2.186, 1.777, 7.563], [5.898, 6.265, 6.556], [1.852, 0.332, 3.002], [4.914, 8.732, 2.437], [3.75, 0.425, 0.959], [9.066, 5.647, 6.523], [7.975, 6.37, 9.226], [2.08, 8.783, 1.048], [6.62, 6.344, 1.734], [8.784, 10.02, 0.075], [0.13, 10.572, 8.916], [4.609, 8.524, 7.481], [7.863, 8.961, 2.712], [0.546, 7.494, 9.222], [8.187, 8.097, 5.653], [4.951, 2.612, 0.306], [8.962, 6.386, 3.515], [4.243, 10.189, 4.896], [5.373, 5.321, 10.461], [0.937, 4.19, 6.599], [9.179, 0.165, 6.298], [9.961, 7.418, 0.918], [0.308, 8.434, 6.639], [5.267, 1.333, 6.833], [8.024, 4.103, 3.728], [5.334, 3.56, 4.954], [1.127, 0.417, 5.187], [6.51, 0.589, 1.712], [2.498, 4.639, 4.645], [7.142, 9.715, 7.99], [0.272, 2.884, 3.594], [3.47, 6.241, 2.008], [1.191, 5.355, 2.323], [2.554, 6.635, 7.042], [3.224, 0.158, 9.109], [7.096, 1.244, 4.495]]}}, "run_times": ["melt and quench on the learned potential PET-MAD-S 1.6 (with VASP's single points, to correct its pressure), 6 runs (98 to 101 atoms): 5,534 to 6,002 s each on 4 vCPUs (AMD EPYC).", "r²SCAN+rVV10 relaxation in VASP, 6 runs (98 to 101 atoms): 183 to 609 s each on 16 vCPUs (AMD EPYC, Intel Xeon).", "r²SCAN response to a field in VASP, 4 runs (98 to 101 atoms): 555 to 1,166 s each on 16 vCPUs (AMD EPYC, Intel Xeon).", "r²SCAN+rVV10 force constants in VASP, 4 runs (98 to 101 atoms): 248 to 590 s each on 16 vCPUs (AMD EPYC, Intel Xeon).", "r²SCAN+rVV10 elastic constants in VASP, 6 runs (98 to 101 atoms): 522 to 1,004 s each on 16 vCPUs (AMD EPYC, Intel Xeon).", "HSE06 levels in VASP, 4 runs (98 to 101 atoms): 78 to 124 s each on 16 vCPUs (AMD EPYC, Intel Xeon).", "r²SCAN optical spectrum in VASP, 4 runs (98 to 101 atoms): 450 to 611 s each on 16 vCPUs (AMD EPYC, Intel Xeon)."]}